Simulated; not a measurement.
{"formula": "PbS", "space_group": "Fm-3m", "property": "point defect", "of": {"defect": "S vacancy"}, "method": {"name": "DD-RSH-CAM supercell at one k-point, with the atoms relaxed from where r²SCAN+rVV10 left them after a search in PBEsol, and corrected for its size, with r²SCAN+rVV10's changes of energy in a larger supercell of 128 atoms", "program": "VASP 6.6.1, with our DFT code for the band gap and the permittivities, and pydefect 0.10.1 for the correction", "known_error": "Seven anion vacancies' levels were 0.2 eV from measured ones on average; those tests had no larger supercell and no relaxation in the hybrid."}, "notes": ["Charges from +2 to 0 were calculated, in a supercell of 54 atoms whose images lie 12.6 Å apart. There, at one mean-value k-point, away from Γ, VASP relaxed seven defect structures with PBEsol, and then, with r²SCAN+rVV10, the best at each charge that the defect held. A relaxation stops, often at its first step in the second functional, once it is predicted to gain under 4 meV more in the first or 8 meV in the second, and that gain is counted. One that runs out of steps may have up to 50 meV left. The size correction (after Kumagai and Oba) uses a static permittivity of over 200.", "A shallow level's depth isn't the hybrid's own, since the model takes its mass and permittivity from the study in r²SCAN.", "The remaining notes are on the crystal's structure and ground state.", "The ground state's two gaps alone don't show whether spin–orbit coupling has inverted the bands.", "Without spin–orbit coupling, the gap in r²SCAN+rVV10 of a compound of Pb, Bi or Po can be far wider than the real one, as it is in PbTe and Bi₂Te₃.", "With spin–orbit coupling a gap in r²SCAN+rVV10 is usually too narrow, unless the bands are inverted, so it needn't be nearer the real one than the gap without."], "caution": "Some of these results are doubtful; see the notes after them.", "values": {"host_band_gap_eV": 0.57, "stable_charges": [2, 1, 0], "further_charges_may_be_stable": true, "transition_levels": [{"charges": "+2/+1", "above_valence_band_eV": 0.57, "below_conduction_band_eV": 0.0, "kind": "shallow donor"}, {"charges": "+1/0", "above_valence_band_eV": 0.57, "below_conduction_band_eV": 0.0, "kind": "shallow donor"}]}, "structure": {"cell": {"a": 5.941}, "sites": [["Pb", "4a", 0, 0, 0], ["S", "4b", 0.5, 0.5, 0.5]], "relaxed_in": "r²SCAN+rVV10", "starting_structure": "a measured one from the Crystallography Open Database"}, "ground_state": {"method": "r²SCAN+rVV10", "program": "our DFT code", "energy_above_hull_meV_per_atom": 0, "magnetic_order": "none"}, "notes_on_the_results": {"notes": ["VASP then relaxed the perfect cell and three of the defect's structures in DD-RSH-CAM, on the same lattice but without dispersion forces. The perfect cell's atoms hardly moved. The valence-band top is the perfect cell's highest level, moved by r²SCAN's step from its k-point to the true top, and the gap of 0.6 eV is DD-RSH-CAM's by our DFT code. These values leave out spin–orbit coupling, which narrows the ground state's gap by 0.48 eV. DD-RSH-CAM's share of exact exchange falls from 100% at short range to 7% at long range, which is the inverse of the crystal's electronic permittivity, and is half way between at 0.4 Å.", "With r²SCAN+rVV10, VASP also relaxed the states that are stable or nearly so in a larger supercell, of 128 atoms whose images lie 16.8 Å apart, and corrected them likewise. That changed their energies by −0.29 eV at +2, +0.08 eV at +1 and +0.31 eV at 0. DD-RSH-CAM wasn't run in that cell, and its energies at those charges are given the same changes.", "As the Fermi level rises through the gap, the defect's charge goes from +2 to +1, then 0. (+2/+1) is shallow: no deeper state of its electron was found, and a hydrogen-like model with a calculated band mass of 0.19 free-electron masses binds it by under 0.01 eV. (+1/0) is shallow: no deeper state of its electron was found, and a hydrogen-like model with a calculated band mass of 0.19 free-electron masses binds it by under 0.01 eV. No negative state was found to be stable in the gap.", "Counting from the valence-band top, the study from r²SCAN+rVV10's energies, in HSE06's gap of 0.8 eV, has (+2/0) at 0.65 eV. That puts (+2/0) 0.16 eV below HSE06's conduction-band bottom.", "At a charge of +2, its 6 nearest Pb (at first 2.97 Å away) move about 0.2 Å outwards.", "The defect's own relaxation in DD-RSH-CAM gained 0.02 eV at +2, 0.01 eV at +1 and 0.01 eV at 0.", "No run was made at a negative charge, since the search stops where PBEsol shows no level of the defect's own for more electrons, so such a state isn't ruled out."]}, "run_times": {"this_property": ["Our DFT code, r²SCAN DFPT permittivity and Born charges with their ground state (2 atoms, 9×9×9 k-mesh, 9×9×9 k-mesh for the density and further k-points of its own for the field's response): 19 s on 4 vCPUs (Intel Xeon 6975P-C).", "Our DFT code, RPA@r²SCAN dielectric matrix at one q-point with its ground state (2 atoms, 2×2×2 k-mesh, 471 empty bands, 150 eV screening cutoff): 3 s on 4 vCPUs (AMD EPYC).", "Our DFT code, DD-RSH-CAM single point (2 atoms, 7×7×7 k-mesh): 9 s on 16 vCPUs (AMD EPYC).", "Our DFT code, DD-RSH-CAM's screened stand-in single point with band energies (2 atoms, 7×7×7 k-mesh, bands at 1 k-point): 12 s on 16 vCPUs (AMD EPYC).", "Our DFT code, r²SCAN single point, 2 runs (2 atoms): 3 s (6×6×6 k-mesh) and 3 s (9×9×9 k-mesh) on 4 vCPUs.", "Our DFT code, r²SCAN single point with band energies, 3 runs (2 atoms): from 2 s (432 k-points, bands at 12 k-points) to 4 s (7×7×7 k-mesh, bands at 4 k-points) on 4 vCPUs (AMD EPYC), summing to 10 s.", "Our DFT code, HSE06 single point with band energies (2 atoms, 7×7×7 k-mesh, bands at 1 k-point): 10 s on 16 vCPUs (AMD EPYC).", "Our DFT code, r²SCAN DFPT Γ-point phonons, permittivity and Born charges with their ground state (2 atoms, 9×9×9 k-mesh, 9×9×9 k-mesh for the density and further k-points of its own for the field's response): 24 s on 4 vCPUs (AMD EPYC).", "Our DFT code, r²SCAN DFPT Γ-point phonons with their ground state (2 atoms, 14×14×14 k-mesh): 8 s on 16 vCPUs (AMD EPYC).", "pydefect, finite-size charge corrections, 10 runs: 2 to 3 s each on 4 vCPUs (AMD EPYC), summing to 22 s.", "Its runs, timed or not, include those on the perfect crystal, and the semilocal search for the defect's structures."]}}